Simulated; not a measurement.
{"formula": "Rh2ZrSn", "space_group": "I4/mmm", "property": "Bader charges", "method": {"name": "r²SCAN, with Bader's analysis of the density", "program": "our DFT code", "known_error": "In our tests on over 100 crystals, our DFT code's and VASP's mean charges of an element differed by 0.01 e in the median, and by about 0.3 e at most, in perchlorates, where our DFT code's match a calculation with all the electrons."}, "notes": ["A Bader charge is not an oxidation state: in a salt it's usually smaller, and in an alloy it also counts how the atoms share the space.", "Our own script averages the atoms' charges, and gives any maximum of the density on a bond between two like atoms of a non-metal or metalloid to those atoms.", "Electrons between the atoms, as in an electride, count as an atom's unless the density has a maximum there.", "The values leave out spin–orbit coupling."], "structure": {"cell": {"a": 4.268, "c": 7.435}, "sites": [["Rh", "4d", 0, 0.5, 0.25], ["Zr", "2a", 0, 0, 0], ["Sn", "2b", 0, 0, 0.5]], "relaxed_in": "r²SCAN", "starting_structure": "a calculated one from the Open Quantum Materials Database"}, "values": {"mean_charges_e": {"Rh": -0.95, "Zr": 1.66, "Sn": 0.24}, "mean_basin_volumes_Å3": {"Rh": 18.7, "Zr": 12.8, "Sn": 17.5}}, "ground_state": {"method": "r²SCAN", "program": "our DFT code", "energy_above_hull_meV_per_atom": 4, "magnetic_order": "none"}, "run_times": {"this_property": ["Our DFT code, r²SCAN single point with Bader charges (4 atoms, 3,456 k-points): 20 s on 4 vCPUs (AMD EPYC)."]}}